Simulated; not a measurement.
{"formula": "GdTl3", "space_group": "Pm-3m", "property": "altermagnetism and spin splitting", "method": {"name": "r²SCAN", "program": "dft", "known_error": "Its classing of a given order agreed with a second analysis for all 137 antiferromagnets in our tests, so it is as sure as the calculated order and structure."}, "notes": ["The values leave out spin–orbit coupling.", "The remaining notes are on the crystal's structure and ground state.", "r²SCAN can choose the wrong magnetic order in a metal."], "values": {"is_altermagnet": false, "largest_spin_moment_within_a_sphere_μB": 7.23}, "structure": {"cell": {"a": 4.749}, "sites": [["Gd", "1a", 0, 0, 0], ["Tl", "3c", 0, 0.5, 0.5]], "relaxed_in": "r²SCAN", "starting_structure": "a measured one from the Crystallography Open Database"}, "ground_state": {"method": "r²SCAN", "program": "dft", "energy_above_hull_meV_per_atom": 0, "magnetic_order": "antiferromagnetic"}, "notes_on_the_results": {"notes": ["In the calculated order, spins are opposed in 2/3 of the Gd–Gd pairs at 4.75 Å and in 2/3 at 6.72 Å. The real crystal's pattern can be another.", "It isn't an altermagnet, since a translation takes one spin's atoms to the other's, which makes the two spins' bands the same at every k-point. None of the orders that were searched is one."]}}